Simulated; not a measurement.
{"formula": "Ti3O(PO4)3", "space_group": "P2_1/m", "property": "refractive index and optical absorption", "method": {"name": "r²SCAN+U by independent particles, moved to HSE06's gap, without excitons, local fields, phonons or spin–orbit coupling", "program": "dft", "known_error": "We have no test on magnets, and in our tests on 54 other crystals with direct gaps over 1.2 eV, it missed the refractive index measured below the gap by 3% on average."}, "notes": ["In a magnet one shift for all transitions is crude, and those within an ion's own shell, which colour many such crystals, are missing.", "HSE06 can hold up moments and open a false gap in a compound that is really a metal, as many with one d electron or a mixed valence are.", "The onsets share the error of HSE06's gap. In our tests on seven magnetic oxides of Ti or V, HSE06's gap was 0.9 to 2.2 eV wider than the measured one.", "Coordinates of k are in the reciprocal axes of the conventional cell.", "The remaining notes are on the crystal's structure and ground state.", "r²SCAN+U can choose the wrong magnetic order, or give one to a crystal that really has none.", "A U can give moments to a compound with one d electron that really has none, as it does the metal SrVO₃, and VO₂, whose ions really pair."], "structure": {"cell": {"a": 7.674, "b": 6.349, "c": 10.287, "beta": 97.98}, "sites": [["Ti", "2a", 0, 0, 0], ["Ti", "2e", 0.2103, 0.25, 0.5568], ["Ti", "2e", 0.6464, 0.25, 0.8139], ["P", "2e", 0.2635, 0.25, 0.2311], ["P", "2e", 0.3002, 0.25, 0.8749], ["P", "2e", 0.7837, 0.25, 0.5196], ["O", "2e", 0.0909, 0.25, 0.1315], ["O", "2e", 0.2142, 0.25, 0.3731], ["O", "2e", 0.3379, 0.25, 0.7285], ["O", "2e", 0.4913, 0.25, 0.9448], ["O", "2e", 0.6655, 0.25, 0.6248], ["O", "2e", 0.8628, 0.25, 0.9009], ["O", "2e", 0.9818, 0.25, 0.5847], ["O", "4f", 0.1992, 0.0534, 0.903], ["O", "4f", 0.2451, 0.5518, 0.5643], ["O", "4f", 0.3682, 0.0541, 0.2087]], "relaxed_in": "r²SCAN+U (U = 1.4 eV on Ti)", "starting_structure": "a calculated one from the Materials Project"}, "values": {"refractive_index_at_long_wavelengths": 1.84, "electronic_permittivity": 3.38, "refractive_index_at_589_nm": 1.91, "refractive_index_at_589_nm_by_polarisation": {"along b": 1.89, "at 35° from c": 1.89, "at 43° from a": 1.94}, "birefringence_at_long_wavelengths": 0.023, "birefringence_at_589_nm": 0.047, "abbe_number": null, "onset_of_direct_absorption_at_1_per_μm_eV": 2.28, "onset_above_band_gap_eV": 0.36, "onset_of_direct_absorption_at_10_per_μm_eV": 4.44, "direct_absorption_at_589_nm_per_μm": 0.28, "efficiency_of_an_ideal_solar_cell_0.5_μm_thick_by_direct_absorption_percent": 9.7}, "ground_state": {"method": "r²SCAN+U", "program": "dft", "energy_above_hull_meV_per_atom": 33, "magnetic_order": "antiferromagnetic"}, "notes_on_the_results": {"notes": ["Every transition is moved up by 0.85 eV, which makes the least direct gap 1.93 eV, as in HSE06. That is also its band gap, to within 0.02 eV.", "The transition across r²SCAN+U's least direct gap, at a point near k = (0.26, 0.43, 0.09), is forbidden or nearly so: its Kane energy 2|p|²/m is under 0.01 eV. No transition at that point up to 3.0 eV higher has a mean Kane energy of 1 eV.", "Direct absorption that is under 1 per μm, but can still matter in a thick piece, begins at the least direct gap of 1.93 eV.", "The polarisations' onsets lie close together: their spread, from where one reaches 1 per μm to where all do, is 0.05 eV.", "Up to 9 eV, the mean ε₂, smoothed by 0.1 eV, has peaks of 0.25 at 2.3 eV, 0.25 at 3.2 eV, 3.1 at 6.5 eV and 2.8 at 7.8 eV.", "Light of 589 nm lies above the direct gap, so the index there is the real part of a complex one, which we haven't tested and which can change fast with the wavelength. The mean index doesn't rise from 656 nm to 486, where it is 1.90 and 1.90, so it has no Abbe number.", "Sunlight (AM1.5G) offers 16.6 mA/cm² above the band gap of 1.91 eV, of which a film 500 nm thick on a mirror, with no reflection at its front, absorbs 6.6. With only the radiative loss of a perfect absorber with that gap, a film's efficiency would be 9.7%."]}, "run_times": {"this_property": ["HSE06 single point with band energies (38 atoms, 18 k-points, bands at 9 k-points, spin-polarised): 1.8 min on 16 vCPUs (AMD EPYC).", "r²SCAN+U single point with independent-particle optics (38 atoms, 72 k-points, 36-point k-mesh for the optics, 268 bands, k·p interpolation between the k-points, spin-polarised): 1.9 min on 16 vCPUs (AMD EPYC).", "r²SCAN+U single point with independent-particle optics (38 atoms, 72 k-points, 1 k-point for the optics, 78 empty bands, spin-polarised): 2.1 min on 16 vCPUs (AMD EPYC).", "Together these used 92 vCPU-minutes."]}}